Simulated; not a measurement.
{"formula": "AlN", "space_group": "P6_3mc", "property": "relaxed structure and ground state", "method": {"name": "r²SCAN0", "program": "dft", "in_general": "The crystal is relaxed with density functional theory in a plane-wave PAW code, using r²SCAN0, a hybrid of r²SCAN with a quarter of exact exchange, with spin. DFT starts from a learned potential's guess (PET-MAD or PET-OMat) where that lies near the starting structure, and from the starting structure too where the guess goes far. A few collinear magnetic orders are tried wherever a moment survives, and the relaxation keeps the starting symmetry unless such an order lowers it. All this is at 0 K, for perfectly ordered crystals, without zero-point energy, spin–orbit coupling, a Hubbard U or long-range dispersion forces. Here r²SCAN relaxes each crystal first and searches its magnetic orders. r²SCAN0 then relaxes it again on a coarser k-mesh, and its energy is corrected to the usual mesh by the change that r²SCAN shows between the two. In HSE06, where we tested it, that leaves an error of about 2 meV per atom in an insulator, and up to 20 in a metal. Where both functionals give a crystal no moments and a gap of over 0.15 eV, and r²SCAN shows that the coarser mesh displaces its structure, that is corrected in the same way."}, "structure": {"cell": {"a": 3.092, "c": 4.947}, "sites": [["Al", "2b", "1/3", "2/3", 0], ["N", "2b", "1/3", "2/3", 0.3821]], "relaxed_in": "r²SCAN0", "starting_structure": "a measured one from the Crystallography Open Database", "before_relaxation": {"space_group": "P6_3mc", "cell": {"a": 3.111, "c": 4.978}, "sites": [["Al", "2b", "1/3", "2/3", 0], ["N", "2b", "1/3", "2/3", 0.385]]}}, "values": {"volume_Å3_per_atom": 10.24, "density_g_per_cm3": 3.32, "formation_energy_eV_per_atom": -1.694, "band_gap_eV": 6.89, "least_direct_gap_eV": 6.89, "magnetic_order": "none"}, "measured": ["Measured at an unlisted temperature: a = 3.111 Å and c = 4.978 Å (Wyckoff, Crystal Structures, volume 1, 1963; COD 9008860). The relaxed volume is 1.8% smaller. In the measured cell, the relaxed fractional coordinates put every atom within 0.01 Å of its measured place."], "notes_on_the_results": {"notes": ["Relaxed AlN: space group P6_3mc, 4 atoms in the primitive cell, 10.24 Å³ per atom, 3.32 g/cm³", "Neighbours: Al has 4 N (3 at 1.88 and 1 at 1.89 Å) [AlN₄ tetrahedron]. N has 4 Al (3 at 1.88 and 1 at 1.89 Å). The shortest Al–Al distance is 3.05 Å.", "Formation energy: −1.694 eV per atom, from fcc Al (space group Fm-3m) and N₂ molecules.", "Magnetism: no moments.", "r²SCAN had relaxed the crystal to 10.40 Å³ per atom.", "Band gap (r²SCAN0): 6.89 eV, direct, at Γ. On this structure r²SCAN's gap is 5.01 eV, and direct."]}, "run_times": {"this_calculation": ["r²SCAN single point, 4 runs (4 atoms): from 2 s (1,152 k-points) to 11 s (320 k-points, spin-polarised) on 4 vCPUs (Intel Xeon), summing to 22 s.", "r²SCAN relaxation (4 atoms, 320 k-points, 4 steps): 13 s on 4 vCPUs (Intel Xeon).", "r²SCAN0 relaxation (4 atoms, 100 k-points, 4 steps): 7 s on 16 vCPUs (Intel Xeon).", "r²SCAN single point with band energies, 2 runs (4 atoms, 320 k-points): 1 s (bands at 3 k-points) and 4 s (bands at 129 k-points) on 4 vCPUs (Intel Xeon).", "r²SCAN0 single point (4 atoms, 144 k-points): 8 s on 16 vCPUs (Intel Xeon).", "Together these used 6.7 vCPU-minutes."]}}